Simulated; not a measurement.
{"formula": "CaEu2TeO6", "space_group": "R-3", "property": "magnetic ground state among collinear orders", "method": {"name": "r²SCAN", "program": "dft", "known_error": "On compounds whose moments are Eu's in our tests, it told rightly whether a magnet has a net moment or is an antiferromagnet in 40 of 65, gave a net moment to 25 of the 51 antiferromagnets, and gave moments to all 6 that have no magnetic order. Its competing phases and elements may have used any of our builds. Put on one zero, their energies agreed within 0.13 meV per atom in nine of ten, but about one magnetic run in fifty ended in another state."}, "notes": ["The moments are spins alone, and a site's is that within a sphere whose radius is about 0.4 of its atom's shortest bond.", "The values with spin–orbit coupling rest on a further run, with no atom moved and the spins started along c. All the others leave it out.", "r²SCAN can make the volume of a compound of divalent Eu 5% too small.", "Going by its formulas, the lowest mixture of competing phases holds more trivalent Eu than the crystal does. r²SCAN binds that ion too weakly, and so puts the crystal too low against that mixture, by up to about 120 meV per atom.", "r²SCAN puts europium's filled 4f states too high, so the real gap may be much wider than r²SCAN's.", "With spin–orbit coupling a gap in r²SCAN is usually too narrow, so it needn't be nearer the real one than the gap without."], "caution": "Some of these results are doubtful; see the notes after them.", "values": {"magnetic_order": "ferromagnetic", "kind_of_order_is_decided_in_this_method": false, "net_moment_μB_per_formula_unit": 14.0, "magnetisation_T": 1.17, "site_moments_μB": {"Eu": 6.73}, "with_spin_orbit": {"sizes_of_spin_moments_μB": {"Eu": 6.7}, "net_spin_moment_μB_per_formula_unit": 13.94}, "without_it_on_the_same_k_points": {"sizes_of_spin_moments_μB": {"Eu": 6.73}, "net_spin_moment_μB_per_formula_unit": 14.0}, "list_of_orders": [{"order": "parallel spins", "energy_meV_per_magnetic_atom": 0}, {"order": "spins opposed in none of the Eu–Eu pairs at 4.02 Å, all at 4.22 Å and all at 5.76 Å", "energy_meV_per_magnetic_atom": 0.9}, {"order": "spins opposed in all of the Eu–Eu pairs at 4.02 Å, all at 4.22 Å and none at 5.76 Å", "energy_meV_per_magnetic_atom": 1.1}, {"order": "spins opposed in 1/3 of the Eu–Eu pairs at 4.02 Å, 1/3 at 4.22 Å and 2/3 at 5.76 Å", "energy_meV_per_magnetic_atom": 1.2}]}, "structure": {"cell": {"a": 5.881, "c": 13.962}, "sites": [["Ca", "3a", 0, 0, 0], ["Eu", "6c", 0, 0, 0.2563], ["Te", "3b", 0, 0, 0.5], ["O", "18f", 0.0367, 0.4388, 0.2468]], "relaxed_in": "r²SCAN", "starting_structure": "a calculated one from the Open Quantum Materials Database"}, "ground_state": {"method": "r²SCAN", "program": "dft", "energy_above_hull_meV_per_atom": 108}, "notes_on_the_results": {"notes": ["By their coarse meshes of k-points, the list's energies can be several meV off.", "Another structure of this formula, one built by analogy with a form of Sr₂CaTeO₆, in space group P2_1/c, lies 11 meV per atom below the crystal.", "The magnetic order is undecided, since the lowest states are too close to rank with confidence. One of them has opposed spins and no net moment, and the values are for another. The pairs that O bridges at over 140° are Eu–O–Eu at 5.76 Å (161°).", "This is the lowest state found from eight collinear starts. The list's distances and energies, per Eu, are from rougher runs with fewer k-points, on the structure relaxed from parallel spins. With the full k-points, and relaxed only where that promised a gain, the best other state of short period (spins opposed in all of the pairs at 4.02 Å, all at 4.22 Å and none at 5.76 Å) lies 1.2 meV per Eu higher. An order that turns over less often, as with two layers up and two down, or unevenly, as with one spin in four, lies closer to parallel spins, at +0.9 meV per Eu with the full k-points, but isn't counted as the best other state. The gap depends on the order: in r²SCAN and on the same k-points, another state, with opposed spins and no net moment, has a gap that is 0.13 eV wider. The list leaves out further states, from +1.4 up."]}}